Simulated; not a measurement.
{"formula": "Cu2MgSiSeS3", "space_group": "Cm", "property": "point defect", "of": {"defect": "S vacancy", "site": ["S", "2a", 0.8867, 0, 0.7336]}, "method": {"name": "r²SCAN supercell at one k-point, searched from several starting structures in PBEsol, corrected for its size, and set against HSE06's band edges", "program": "VASP 6.6.1, with our DFT code for the band edges and the permittivity, and pydefect 0.10.1 for the correction", "known_error": "Seven anion vacancies' levels were 0.6 eV from measured ones on average; formation energies were 0.5 eV off for Schottky and Frenkel pairs, nearly all in halides, and a like calculation of neutral oxygen vacancies was 0.8 eV off."}, "notes": ["The remaining notes are on the crystal's structure and ground state.", "r²SCAN puts Cu's and Ag's filled d levels too high, so such a compound's gap is typically 0.6 to 1.1 eV too narrow, and can close."], "caution": "Some of these results are doubtful; see the notes after them.", "values": {"host_band_gap_eV": 2.69, "stable_charges": [2, 0, -2], "further_charges_may_be_stable": true, "transition_levels": [{"charges": "+2/0", "above_valence_band_eV": 0.58, "below_conduction_band_eV": 2.11}, {"charges": "0/-2", "above_valence_band_eV": 2.23, "below_conduction_band_eV": 0.45}], "formation_energy_with_fermi_level_at_valence_band_top_eV": {"+2": 1.22, "+1": 2.26, "0": 2.38, "-1": 4.64, "-2": 6.85}, "formation_energy_with_fermi_level_in_mid_gap_eV": 2.38, "growth_for_these_energies": {"favours_the_defect": "most", "chemical_potentials_from_elements_at_0_K_eV": {"S": -0.87}, "in_equilibrium_with": ["the phases into which the crystal would decompose, in its place", "elemental Cu", "solid Cu₃SiS₄ from Alexandria", "solid Cu₅Si₂S₇ (structure by analogy)"]}, "opposite_growth": {"chemical_potentials_from_elements_at_0_K_eV": {"S": -0.85}, "in_equilibrium_with": ["the phases into which the crystal would decompose, in its place", "elemental Cu", "solid Cu₃SiS₄ from Alexandria", "solid Mg₂SiS₄ from the Materials Project", "solid MgS from the Materials Project"], "adds_to_formation_energy_eV": 0.02}, "capture_of_a_carrier": {"charge_before": 2, "captures": "electron", "zero_phonon_line_eV": 1.65, "relaxation_energy_eV": 0.32, "mean_phonon_energy_meV": 34, "huang_rhys_factor": 9.2, "classical_barrier_to_nonradiative_capture_eV": 1.41, "emission_peak_if_radiative_eV": 1.33, "emission_width_at_300_K_eV": 0.32}}, "structure": {"cell": {"a": 7.73, "b": 7.718, "c": 6.441, "beta": 126.28}, "sites": [["Cu", "4b", 0, 0.236, 0], ["Mg", "2a", 0.4921, 0, 0.4727], ["Si", "2a", 0.9837, 0, 0.4826], ["Se", "2a", 0.3494, 0, 0.746], ["S", "2a", 0.8867, 0, 0.7336], ["S", "4b", 0.3639, 0.2769, 0.234]], "relaxed_in": "r²SCAN", "starting_structure": "a calculated one from the Open Quantum Materials Database"}, "ground_state": {"method": "r²SCAN", "program": "our DFT code", "energy_above_hull_meV_per_atom": 15, "magnetic_order": "none"}, "notes_on_the_results": {"notes": ["Charges from +2 to −2 were calculated, in a supercell of 48 atoms whose images lie 10.1 Å apart. There, at one mean-value k-point, away from Γ, VASP relaxed 14 defect structures with PBEsol, and then, with r²SCAN, the best at each charge that the defect held. A relaxation stops, often at its first step in the second functional, once it is predicted to gain under 4 meV more in the first or 8 meV in the second, and that gain is counted. One that runs out of steps may have up to 50 meV left. The size correction (after Kumagai and Oba) uses a static permittivity of 8.4 to 8.6 by axis. Of two sites it is on the one that is lowest at a charge of +2, by 0.31 eV in PBEsol. Its other charges were started only there, and on another site its levels may differ.", "Aligned by the mean electrostatic potential, HSE06's valence-band top lies 0.72 eV below r²SCAN's, and its conduction-band bottom 0.07 eV above r²SCAN's, whose gap is 1.89 eV with the supercell's settings. Unless it is said below, a deep level stays put while those edges move, so its depth changes by that edge's shift.", "The level (+2/0) takes more than one electron at once (negative U), and there the charge +1 lies 0.46 eV higher. The level (0/−2) takes more than one electron at once, but there the charge −1 lies 0.02 eV higher, so near that a negative U isn't shown.", "At a charge of +2, one Si atom nearby moves 1.0 Å away from the site, and then has 2 S at 2.10 Å and 1 Se at 2.25 Å. At a charge of 0, its nearest Si (at first 2.15 Å away) moves about 0.3 Å inwards, its 2 nearest Cu (at first 2.29 Å away) move about 0.6 Å outwards, and its nearest Mg (at first 2.46 Å away) moves about 0.4 Å inwards. At a charge of −2, one Mg atom nearby moves 1.0 Å towards the site, and then has 2 S at 2.72 to 2.75 Å, 1 Si at 2.73 Å, 2 Cu at 2.79 Å and 1 Se at 2.96 Å.", "These energies put the crystal 15 meV per atom above its competing phases of other formulas, which is within the functional's error, so it is taken as level with them, which narrows the chemical potentials' range or fixes them.", "At a charge of +2 the defect can capture an electron from the conduction-band bottom, which frees 1.65 eV. The atoms then move, by 2.2 amu^½ Å in mass-weighted distance, and give 0.32 eV to phonons, so the emission peaks at 1.33 eV. Of that relaxation, 0.07 eV is the correction for the cell's size, mostly for the ions' polarisation beyond it. The motion and its forces are only those within the cell. By the forces that set off that motion, the phonons' mean energy is 34 meV, and so the Huang–Rhys factor is 9.2. That makes the band 0.24 eV wide at half its height in the cold, and 0.32 eV at 300 K. The two states' parabolas cross 1.4 eV up, which is the classical barrier to capture without light. Any error in HSE06's gap passes into these energies. This capture is at the level (+2/+1), 1.04 eV above the valence-band top and 1.65 eV below the conduction-band bottom. That isn't among the levels above, since the state at a charge of +1 misses being stable by 0.46 eV where it comes nearest. In that state, with one unpaired electron and 75% of the atoms' spin on one Si, two Cu, one Se and two S, one Si atom nearby moves 1.3 Å away from the site, and then has 2 S at 2.16 Å, 1 Se at 2.30 Å and 2 Cu at 2.50 to 2.54 Å. Stiff modes rule the phonons' mean energy, so the Huang–Rhys factor is a lower bound. In our tests in GaN, this method's emission peaks were 0.15 to 0.9 eV too low.", "The level (+2/0) lies inside r²SCAN's own valence band, and would leave the gap if it moved with that edge to HSE06's. Only the nearest neighbours are listed, so longer bonds may be left out. HSE06 often makes so wide a gap too narrow, by a few tenths of an eV or, in the widest, by over 2 eV, so levels may lie further from one edge or both than is given, and one just inside the true gap may be missed. The edges' error also passes into the formation energies of charged states, and of those with a shallow or localised carrier."]}, "run_times": {"this_property": ["Our DFT code, r²SCAN single point (8 atoms, 60 k-points): 10 s on 4 vCPUs (AMD EPYC).", "Our DFT code, HSE06 single point with band energies (8 atoms, 60 k-points, bands at 3 k-points): 53 s on 16 vCPUs (AMD EPYC).", "Our DFT code, r²SCAN single point with band energies (8 atoms, 128 k-points, bands at 4 k-points): 16 s on 4 vCPUs (AMD EPYC).", "Our DFT code, r²SCAN DFPT Γ-point phonons, permittivity and Born charges with their ground state (8 atoms, 100 k-points, further k-points of its own for the field's response): 38 s on 16 vCPUs (AMD EPYC).", "pydefect, finite-size charge corrections, 17 runs: 2 to 3 s each on 4 vCPUs (AMD EPYC), summing to 42 s.", "Its runs, timed or not, include those on the perfect crystal, and any on an element, but not those behind its hull of competing phases."]}}